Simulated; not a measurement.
{"formula": "ZrAuIn", "space_group": "F-43m", "property": "surface energy and band edges", "of": {"face": "(1 0 0)", "termination": "half a plane of Au, with ZrIn at 1.62 Å beneath it as cut"}, "method": {"name": "r²SCAN on a slab, with HSE06 for the band edges that are marked so", "program": "dft", "known_error": "In our tests on ten faces, ionisation energies were on average 0.4 eV off in HSE06 and 0.8 in r²SCAN, and up to 1.1 and 1.7 too low (MgO), and seven faces' affinities 0.3 and 0.4 eV off on average, and up to 0.9 and 1.2; the surface energy is untested."}, "notes": ["The band edges given are the crystal's own.", "The surface stress is rough: in our test on one face of a metal, it went from 0.8 to 1.9 N/m with the mesh and the thickness.", "The cut leaves half of one plane on each side, and a face that ends in a whole plane can have very different values.", "The cut breaks 9.6 Au–In (2.80 Å), 9.6 Zr–Au (2.80 Å) and 9.6 Zr–In (3.23 Å) bonds per nm², for the two new faces together.", "The slab is bare and stoichiometric. A learned potential (PET-OMat) chose its cut and starting positions, from which r²SCAN relaxed it, with its middle held. A reconstruction may have been missed.", "The remaining notes are on the crystal's structure and ground state.", "In an intermetallic compound, boride, carbide or silicide of a transition metal, the gap in r²SCAN can be too wide as well as too narrow.", "With spin–orbit coupling a gap in r²SCAN is usually too narrow, so it needn't be nearer the real one than the gap without."], "caution": "Some of these results are doubtful; see the notes after them.", "structure": {"cell": {"a": 6.467}, "sites": [["Zr", "4a", 0, 0, 0], ["Au", "4c", 0.25, 0.25, 0.25], ["In", "4b", 0.5, 0.5, 0.5]], "relaxed_in": "r²SCAN", "starting_structure": "a calculated one from the Materials Project", "slab": {"atoms": 42, "thickness_A": 22.6, "surface_cell": {"a": 6.47, "b": 6.47, "gamma": 90.0}}}, "values": {"surface_energy_J_per_m2": 1.74, "ionisation_energy_eV": 4.64, "electron_affinity_eV": 4.05, "ionisation_energy_hse06_eV": 4.67, "electron_affinity_hse06_eV": 3.99, "work_function_eV": 4.16, "gap_at_face_eV": 0.0, "tensile_surface_stress_averaged_over_directions_N_per_m": 1.2, "outer_atoms_move_out_from_slab_middle_A": {"Au": -0.32}}, "ground_state": {"method": "r²SCAN", "program": "dft", "energy_above_hull_meV_per_atom": 0, "magnetic_order": "none"}, "notes_on_the_results": {"notes": ["The face has states of its own at the Fermi level. Moments or a larger reconstruction could open a gap and lower the energy.", "HSE06 was run on a mesh that is coarse for a slab with no gap, so its band edges are less sure.", "The values leave out spin–orbit coupling, which takes the crystal's gap from 0.60 to 0.48 eV, and can move both band edges."]}, "run_times": {"this_property": ["The learned potential PET-OMat, first guess at the structure, which DFT may not use (3 atoms): 9 s on 4 vCPUs (Intel Xeon).", "The learned potential PET-OMat, screening and relaxations of candidate slabs, 4 runs (at most 128 atoms): from 26 s (1 face) to 2.4 min (8 faces) on 16 vCPUs, summing to 4.0 min.", "r²SCAN single point, 13 runs: from 9 s (3 atoms, 441 k-points) to 98 s (3 atoms, 2,856 k-points) on 4 vCPUs, summing to 12 min.", "r²SCAN single point, 17 runs: from 9 s (24 atoms, 15 k-points, cell with vacuum) to 5.8 min (48 atoms, 42 k-points, cell with vacuum) on 16 vCPUs, summing to 25 min.", "r²SCAN relaxation in a fixed cell, 12 runs (cell with vacuum): from 23 s (21 atoms, 20 k-points, 6 steps) to 4.0 min (66 atoms, 20 k-points, 5 steps) on 16 vCPUs, summing to 16 min.", "HSE06 single point with band energies (3 atoms, 6×6×6 k-mesh, bands at 1 k-point): 16 s on 16 vCPUs (AMD EPYC).", "r²SCAN single point with band energies, 2 runs (3 atoms, bands at 1 k-point): 4 s (6×6×6 k-mesh) and 5 s (7×7×7 k-mesh) on 4 vCPUs (Intel Xeon).", "HSE06 single point, 4 runs (cell with vacuum): from 72 s (24 atoms, 15 k-points) to 8.1 min (48 atoms, 9 k-points) on 16 vCPUs, summing to 13 min.", "Together these used 16 vCPU-hours.", "These runs were for 6 cuts of its faces together."]}}